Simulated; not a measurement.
{"formula": "Mg5Cu6Zn", "space_group": "Immm", "property": "plasma frequency and Fermi velocity", "method": {"name": "r²SCAN", "program": "The DFT code and BoltzTraP2 26.3.1", "known_error": "In our tests on 28 metals, its plasma frequencies missed the measured ones by 13% in the median and were mostly too high, most of all in the magnets Fe and FeSn, at 1.7 and 2.6 times the measured."}, "notes": ["BoltzTraP2 interpolated the bands from 4098 irreducible k-points. The sums over the Fermi surface are at 300 K, without spin–orbit coupling. The plasma frequency is Drude's, unscreened. All electrons are taken to have one mean free path λ, which isn't calculated. Correlations that make electrons heavier are left out."], "values": {"plasma_frequency_eV": 7.17, "rms_fermi_velocity_1e5_m_per_s": 10.5, "resistivity_times_mean_free_path_1e-16_ohm_m2": 10.5, "lowest_plasma_frequency_eV": 6.46, "highest_plasma_frequency_eV": 7.51, "resistivity_times_mean_free_path_along_best_axis_1e-16_ohm_m2": 9.58, "resistivity_times_mean_free_path_along_worst_axis_1e-16_ohm_m2": 12.4}, "structure": {"cell": {"a": 4.373, "b": 6.154, "c": 13.096}, "sites": [["Mg", "2a", 0, 0, 0], ["Mg", "4i", 0, 0, 0.3239], ["Mg", "4j", 0.5, 0, 0.1639], ["Cu", "4h", 0, 0.2223, 0.5], ["Cu", "8l", 0, 0.2662, 0.1572], ["Zn", "2d", 0.5, 0, 0.5]], "relaxed_in": "r²SCAN", "starting_structure": "a calculated one from the Alexandria database"}, "ground_state": {"method": "r²SCAN", "program": "dft", "energy_above_hull_meV_per_atom": 73, "magnetic_order": "none"}, "notes_on_the_results": {"notes": ["The plasma frequency is 7.51 eV along a, 7.50 along b and 6.46 along c, with a root mean square of 7.17. On their own k-mesh, these sums have 0.26 states per eV and atom at the Fermi level.", "The resistivity times λ is 9.58 × 10⁻¹⁶ Ω m² along a, 9.91 along b and 12.4 along c, with a harmonic mean of 10.5."]}, "run_times": {"this_property": ["r²SCAN single point with band energies, 14 runs (12 atoms, 243 k-points): from 11 s (bands at 77 k-points) to 37 s (bands at 320 k-points) on 16 vCPUs, summing to 4.8 min.", "BoltzTraP2, band interpolation and Boltzmann transport, 4 runs (12 atoms): from 12 s (7 bands, 77 irreducible k-points) to 21 s (8 bands, 1,331 irreducible k-points) on 4 vCPUs (AMD EPYC), summing to 63 s.", "BoltzTraP2, band interpolation and Boltzmann transport (12 atoms, 8 bands, 4,098 irreducible k-points): 60 s on 32 vCPUs (Intel Xeon).", "Together these used 1.9 vCPU-hours."]}}